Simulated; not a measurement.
{"material": "TaN on AlGaAs₂(110)", "family": "semiconductors under one contact", "design": {"semiconductor": "AlGaAs2", "face": "(110)", "contact": "TaN"}, "name": "TaN on AlGaAs₂(110)", "semiconductor": "AlGaAs2", "semiconductor_face": "(110)", "contact": "TaN", "contact_structure": "rock salt", "contact_space_group": "Fm-3m", "spin": "none, so any magnetic order is left out", "terminating_element": null, "segregated_element": null, "method": "Periodic cells of alternating semiconductor and contact, each with two interfaces and its own orientation of the contact, which takes the strain. The learned potential PET-MAD chose each cell's endings and arrangement. Our DFT code then relaxed all but the semiconductor's middle in r²SCAN (PAW, 480 eV). A barrier joins r²SCAN's Fermi level to the bulk's HSE06 band edges through the electrostatic potential in that middle, with spin–orbit coupling in the valence edge. It and the interface energy are means of the cell's two interfaces. The interface energy is against the bulk semiconductor and a bulk supercell of the strained contact that is free to distort, at the chemical potentials given, which are in the middle of any range that is left free, and against the pure element for any added atoms. That supercell has the area in which the cell was searched, and is at least 8 Å thick. The interface energy with no reservoir has each cell at the potentials that favour it least, of those that the two crystals allow with the difference between the two mixed elements held as given. A relaxation has settled once its forces are under 0.12 eV/Å and the next step promises under 0.03 eV, or once they are under 0.35 eV/Å and two steps have gained under 0.03 eV.", "check_against_measurements": {"summary": "The calculated electron barriers were compared with 84 published values, for cleanly laid metals and a few silicides on 16 semiconductors, and their difference between two semiconductors under one contact was 0.42 eV off (root mean square), or 0.38 eV without two partly finished cases. Diamond, SiC, GaN and ZnO were then set aside, as their barriers had been 0.6 to 1.2 eV off in separate checks of changing the contact, and on the other eleven it was 0.30 eV off, against 0.58 eV for predicting none, with barriers that were 0.16 eV too low on average, and nearly 0.4 eV on ZnS, ZnTe and CdTe. The difference between two contacts on one III–V crystal was worse than predicting none, and so was that between two nitrides or other such compounds on Si or Ge. On Ge, counting a later comparison, six of the seven contacts that were calculated under 0.35 eV measure 0.49 to 0.60. The ordered alloys, InAs, GaSb, AlSb, AlP, BP, BAs, BeTe, CdSe, the polar faces of CdS, compound contacts on any of these but Si and Ge, hole barriers, interface energies and the effect of changing the face are unchecked.", "properties": {"electron barrier": {"bar": "missed, with an error in a change of 0.42 eV, against a bar of 0.40 and 1.50 for predicting no change, once two partly finished cases are counted", "least_change_taken_as_resolved": "0.45 eV"}}, "failed": {"a barrier's change between two contacts on one III–V crystal": "an error in a change of 0.22 eV, against a bar of 0.40 and 0.17 for predicting no change", "a barrier's change between two nitrides or other such compounds on Si or Ge": "an error in a change of 0.36 eV, against a bar of 0.40 and 0.26 for predicting no change"}}, "notes": ["arsenic's chemical potential is against its layers as r²SCAN relaxed them, which lie much further apart than in grey arsenic", "every interface is clean and at 0 K; the search lets the outer 3 to 4 Å of each crystal mix, which for a reactive metal can take up most or all of the contact, as that may be only 11 Å thick", "the search is short and can miss the lowest arrangement, and the barriers have no image lowering or band bending", "the k-mesh is shifted to leave out the zone's centre, so states at a band's very edge aren't sampled; a negative barrier means that the Fermi level lies in the band, and its size is rough", "VASP supplied the band edges' small steps from the k-mesh to the true extrema, and the spin–orbit shift", "the two mixed elements' chemical potentials differ as the energies of formation of AlAs and GaAs do, or as nearly as the contact allows", "AlGaAs₂ is an ordered crystal, which stands for the alloy with equal parts", "a parent compound's calculated gap is 0.2 to 0.4 eV too narrow, so this crystal's is probably narrower than the real alloy's"], "electron_barrier_eV": 0.51, "hole_barrier_eV": 1.23, "hse06_band_gap_eV": 1.74, "interface_energy_J_per_m2": 0.63, "interface_energy_with_no_reservoir_J_per_m2": 1.9, "values_are": "means over the cells", "cells_without_a_result": 0, "barrier_standard_error_eV": 0.1, "barrier_standard_error_is": "from the 0.14 eV by which such a contact's cells usually scatter", "chemical_potentials_against_the_elements_eV": {"Al": -0.79, "Ga": -0.45, "As": -0.45, "Ta": -0.96, "N": -0.96}, "cells": [{"contact_face": "(111)", "contact_strains_percent": [5.2, -3.1], "area_angstrom2": 68.3, "formula": "Al21As36Ga18N47Ta37", "electron_barrier_eV": 0.53, "hole_barrier_eV": 1.21, "interface_energy_J_per_m2": 0.77, "rough_electron_barriers_at_the_semiconductors_upper_and_lower_faces_from_the_field_in_its_middle_eV": [0.63, 0.43], "k_mesh": [6, 2, 1], "largest_force_eV_per_angstrom": 0.088, "relaxation_settled": true, "thickest_mixed_layer_angstrom": 0.0, "contact_atoms": 84, "contact_atoms_over_3.6_angstrom_from_the_semiconductors": 55, "structure_from_the_learned_potential": {"lattice_angstrom": [[0.0, 5.667, 0.0], [-12.044, 0.0, 0.0], [6.022, -0.033, 39.154]], "species": ["N", "N", "N", "N", "N", "N", "N", "N", "Ta", "Ta", "Ta", "Ta", "Ta", "Ta", "Ta", "N", "N", "N", "N", "N", "N", "N", "N", "Al", "Al", "Al", "As", "As", "As", "As", "Ga", "Ga", "As", "Ga", "Al", "Al", "Al", "As", "As", "As", "Ga", "As", "Ga", "As", "Ga", "As", "Al", "Al", "Al", "As", "As", "As", "Ga", "As", "Ga", "As", "Ga", "As", "Al", "Al", "Al", "As", "As", "As", "Ga", "As", "Ga", "As", "Ga", "As", "Al", "Al", "Al", "As", "As", "As", "Ga", "As", "Ga", "As", "Ga", "As", "As", "As", "As", "Al", "Al", "Al", "Ga", "Ga", "As", "As", "Ga", "As", "Al", "As", "Al", "Al", "N", "N", "N", "N", "N", "N", "N", "Ta", "Ta", "Ta", "Ta", "Ta", "Ta", "N", "N", "N", "N", "N", "N", "N", "N", "Ta", "Ta", "Ta", "Ta", "Ta", "Ta", "Ta", "Ta", "N", "N", "N", "N", "N", "N", "N", "N", "Ta", "Ta", "Ta", "Ta", "Ta", "Ta", "Ta", "Ta", "N", "N", "N", "N", "N", "N", "N", "N", "Ta", "Ta", "Ta", "Ta", "Ta", "Ta", "Ta", "Ta"], "cartesian_positions_angstrom": [[-5.536, 2.517, -15.962], [-11.536, 2.441, -15.95], [-2.569, 2.467, -15.851], [-7.125, 5.473, -15.958], [-8.537, 2.502, -15.83], [-10.064, 5.583, -15.926], [-1.073, 5.612, -15.902], [-3.987, 5.497, -15.898], [-0.982, 3.598, -14.866], [-10.083, 3.613, -14.773], [-4.061, 3.592, -14.703], [-6.966, 3.582, -14.717], [-11.607, 0.75, -14.473], [-8.331, 0.761, -14.433], [-2.719, 0.555, -14.388], [-1.068, 1.707, -13.608], [-10.066, 1.748, -13.55], [-7.015, 1.693, -13.535], [-8.507, 4.557, -13.585], [-2.516, 4.406, -13.524], [-11.585, 4.593, -13.553], [-5.509, 3.94, -13.434], [-3.79, 1.817, -13.244], [-5.54, 2.26, -12.57], [-2.205, 2.732, -12.454], [-10.073, 2.553, -11.85], [-8.108, 3.954, -11.78], [-0.007, 3.99, -11.774], [-6.0, 1.451, -10.214], [-2.031, 1.494, -10.179], [-8.044, 5.658, -10.077], [-0.037, 5.674, -10.015], [-10.053, 1.314, -9.839], [-4.011, 0.27, -9.633], [-6.048, 2.797, -8.088], [-1.974, 2.791, -8.059], [-10.032, 2.875, -7.979], [-7.999, 4.25, -8.049], [-0.028, 4.24, -8.024], [-4.007, 4.178, -8.021], [-8.029, 0.0, -6.022], [-10.037, 1.422, -6.022], [-4.015, 0.0, -6.022], [-6.022, 1.422, -6.022], [0.0, 0.0, -6.022], [-2.007, 1.422, -6.022], [-10.037, 2.833, -4.015], [-6.022, 2.833, -4.015], [-2.007, 2.833, -4.015], [-8.029, 4.245, -4.015], [-4.015, 4.245, -4.015], [0.0, 4.245, -4.015], [-8.029, 0.0, -2.007], [-10.037, 1.422, -2.007], [-4.015, 0.0, -2.007], [-6.022, 1.422, -2.007], [0.0, 0.0, -2.007], [-2.007, 1.422, -2.007], [-10.037, 2.833, 0.0], [-6.022, 2.833, 0.0], [-2.007, 2.833, 0.0], [-8.029, 4.245, 0.0], [-4.015, 4.245, 0.0], [0.0, 4.245, 0.0], [-8.029, 0.0, 2.007], [-10.037, 1.422, 2.007], [-4.015, 0.0, 2.007], [-6.022, 1.422, 2.007], [0.0, 0.0, 2.007], [-2.007, 1.422, 2.007], [-10.037, 2.833, 4.015], [-6.022, 2.833, 4.015], [-2.007, 2.833, 4.015], [-8.029, 4.245, 4.015], [-4.015, 4.245, 4.015], [0.0, 4.245, 4.015], [-8.029, 0.0, 6.022], [-10.037, 1.422, 6.022], [-4.015, 0.0, 6.022], [-6.022, 1.422, 6.022], [0.0, 0.0, 6.022], [-2.007, 1.422, 6.022], [-12.053, 4.257, 8.013], [-3.965, 4.201, 8.007], [-8.09, 4.25, 8.088], [-6.014, 2.884, 8.019], [-1.936, 2.763, 8.06], [-10.126, 2.803, 8.052], [-8.163, 0.419, 9.694], [-3.939, 5.645, 9.959], [-5.998, 1.43, 10.012], [-1.834, 1.29, 10.057], [-11.859, 5.359, 10.209], [-10.217, 1.574, 10.209], [-11.224, 3.489, 11.895], [-3.968, 4.111, 11.915], [-2.098, 2.592, 12.109], [-5.826, 2.57, 12.163], [-0.679, 3.256, 13.139], [-7.1, 3.305, 13.26], [-5.487, 1.126, 13.314], [-2.529, 1.21, 13.309], [-10.047, 3.472, 13.418], [-8.497, 0.57, 13.448], [-11.547, 0.627, 13.543], [-3.978, 5.806, 13.831], [-8.328, 4.371, 14.196], [-9.988, 1.532, 14.23], [-11.633, 4.486, 14.58], [-6.95, 1.564, 14.617], [-1.001, 1.664, 14.53], [-8.574, 2.545, 15.736], [-10.045, 5.545, 15.711], [-7.025, 5.401, 15.661], [-1.11, 5.454, 15.675], [-11.506, 2.482, 15.801], [-4.021, 5.364, 15.794], [-2.458, 2.524, 15.897], [-5.586, 2.542, 15.887], [-11.581, 0.621, 17.083], [-10.081, 3.664, 16.901], [-2.452, 0.623, 17.035], [-0.977, 3.69, 16.921], [-5.59, 0.625, 17.03], [-4.022, 3.472, 16.744], [-8.535, 0.616, 17.072], [-7.092, 3.713, 16.912], [-10.054, 1.807, 18.17], [-8.582, 4.36, 18.345], [-0.996, 1.823, 18.252], [-11.538, 4.321, 18.349], [-4.006, 1.713, 18.146], [-2.561, 4.317, 18.281], [-7.101, 1.819, 18.232], [-5.491, 4.288, 18.217], [-1.016, 5.487, 19.364], [-11.524, 2.486, 19.653], [-4.074, 5.486, 19.352], [-2.552, 2.472, 19.614], [-6.989, 5.476, 19.339], [-5.497, 2.442, 19.54], [-10.081, 5.53, 19.394], [-8.606, 2.492, 19.645], [-11.587, 0.55, 20.817], [-10.07, 3.708, 20.729], [-2.541, 0.473, 20.764], [-1.018, 3.652, 20.708], [-5.553, 0.564, 20.828], [-4.098, 3.657, 20.643], [-8.521, 0.504, 20.768], [-6.994, 3.629, 20.607], [-2.605, 4.324, 22.067], [-1.058, 1.668, 21.964], [-5.55, 4.395, 22.107], [-3.977, 1.691, 21.919], [-8.483, 4.351, 22.06], [-7.095, 1.721, 21.929], [-11.555, 4.449, 22.158], [-10.054, 1.678, 21.963]]}, "structure_relaxed_in_r2scan": {"lattice_angstrom": [[0.0, 5.667, 0.0], [-12.044, 0.0, 0.0], [6.033, -0.243, 39.107]], "species": ["N", "N", "N", "N", "N", "N", "N", "N", "Ta", "Ta", "Ta", "Ta", "Ta", "Ta", "Ta", "N", "N", "N", "N", "N", "N", "N", "N", "Al", "Al", "Al", "As", "As", "As", "As", "Ga", "Ga", "As", "Ga", "Al", "Al", "Al", "As", "As", "As", "Ga", "As", "Ga", "As", "Ga", "As", "Al", "Al", "Al", "As", "As", "As", "Ga", "As", "Ga", "As", "Ga", "As", "Al", "Al", "Al", "As", "As", "As", "Ga", "As", "Ga", "As", "Ga", "As", "Al", "Al", "Al", "As", "As", "As", "Ga", "As", "Ga", "As", "Ga", "As", "As", "As", "As", "Al", "Al", "Al", "Ga", "Ga", "As", "As", "Ga", "As", "Al", "As", "Al", "Al", "N", "N", "N", "N", "N", "N", "N", "Ta", "Ta", "Ta", "Ta", "Ta", "Ta", "N", "N", "N", "N", "N", "N", "N", "N", "Ta", "Ta", "Ta", "Ta", "Ta", "Ta", "Ta", "Ta", "N", "N", "N", "N", "N", "N", "N", "N", "Ta", "Ta", "Ta", "Ta", "Ta", "Ta", "Ta", "Ta", "N", "N", "N", "N", "N", "N", "N", "N", "Ta", "Ta", "Ta", "Ta", "Ta", "Ta", "Ta", "Ta"], "cartesian_positions_angstrom": [[-5.55, 2.534, -15.922], [-11.534, 2.516, -15.963], [-2.57, 2.523, -15.864], [-7.133, 5.527, -15.928], [-8.472, 2.546, -15.792], [-10.068, 5.7, -15.896], [-1.072, 5.736, -15.898], [-3.973, 5.6, -15.861], [-0.978, 3.699, -14.912], [-10.044, 3.696, -14.814], [-4.045, 3.655, -14.778], [-6.908, 3.682, -14.716], [-11.585, 0.779, -14.482], [-8.296, 0.802, -14.373], [-2.696, 0.589, -14.366], [-1.051, 1.778, -13.642], [-10.05, 1.785, -13.552], [-6.966, 1.672, -13.486], [-8.494, 4.616, -13.553], [-2.506, 4.461, -13.519], [-11.593, 4.657, -13.558], [-5.476, 3.973, -13.419], [-3.741, 1.862, -13.218], [-5.482, 2.285, -12.582], [-2.174, 2.782, -12.473], [-10.065, 2.581, -11.855], [-8.083, 3.961, -11.764], [-0.001, 4.01, -11.787], [-6.015, 1.481, -10.208], [-2.029, 1.517, -10.17], [-8.059, 5.664, -10.075], [-0.046, 5.678, -10.012], [-10.071, 1.326, -9.841], [-4.022, 0.294, -9.624], [-6.05, 2.805, -8.086], [-1.98, 2.8, -8.055], [-10.038, 2.882, -7.994], [-8.004, 4.261, -8.039], [-0.031, 4.25, -8.014], [-4.011, 4.184, -8.008], [-8.029, 0.0, -6.022], [-10.037, 1.422, -6.022], [-4.015, 0.0, -6.022], [-6.022, 1.422, -6.022], [0.0, 0.0, -6.022], [-2.007, 1.422, -6.022], [-10.037, 2.833, -4.015], [-6.022, 2.833, -4.015], [-2.007, 2.833, -4.015], [-8.029, 4.245, -4.015], [-4.015, 4.245, -4.015], [0.0, 4.245, -4.015], [-8.029, 0.0, -2.007], [-10.037, 1.422, -2.007], [-4.015, 0.0, -2.007], [-6.022, 1.422, -2.007], [0.0, 0.0, -2.007], [-2.007, 1.422, -2.007], [-10.037, 2.833, 0.0], [-6.022, 2.833, 0.0], [-2.007, 2.833, 0.0], [-8.029, 4.245, 0.0], [-4.015, 4.245, 0.0], [0.0, 4.245, 0.0], [-8.029, 0.0, 2.007], [-10.037, 1.422, 2.007], [-4.015, 0.0, 2.007], [-6.022, 1.422, 2.007], [0.0, 0.0, 2.007], [-2.007, 1.422, 2.007], [-10.037, 2.833, 4.015], [-6.022, 2.833, 4.015], [-2.007, 2.833, 4.015], [-8.029, 4.245, 4.015], [-4.015, 4.245, 4.015], [0.0, 4.245, 4.015], [-8.029, 0.0, 6.022], [-10.037, 1.422, 6.022], [-4.015, 0.0, 6.022], [-6.022, 1.422, 6.022], [0.0, 0.0, 6.022], [-2.007, 1.422, 6.022], [-12.055, 4.274, 8.008], [-3.963, 4.213, 8.003], [-8.091, 4.264, 8.086], [-6.019, 2.892, 8.018], [-1.934, 2.77, 8.067], [-10.124, 2.815, 8.045], [-8.166, 0.426, 9.745], [-3.931, 5.674, 9.96], [-5.994, 1.435, 9.993], [-1.835, 1.315, 10.064], [-11.879, 5.353, 10.257], [-10.24, 1.587, 10.191], [-11.252, 3.449, 11.929], [-3.98, 4.16, 11.902], [-2.119, 2.652, 12.13], [-5.812, 2.586, 12.14], [-0.686, 3.28, 13.141], [-7.096, 3.324, 13.195], [-5.468, 1.138, 13.249], [-2.556, 1.246, 13.278], [-10.053, 3.478, 13.39], [-8.49, 0.584, 13.364], [-11.547, 0.686, 13.458], [-3.991, 5.847, 13.834], [-8.317, 4.379, 14.078], [-9.958, 1.505, 14.21], [-11.6, 4.543, 14.56], [-6.93, 1.545, 14.647], [-1.002, 1.638, 14.524], [-8.543, 2.679, 15.65], [-9.986, 5.54, 15.643], [-7.028, 5.312, 15.552], [-1.13, 5.445, 15.583], [-11.521, 2.475, 15.781], [-4.015, 5.339, 15.792], [-2.435, 2.525, 15.898], [-5.533, 2.54, 15.837], [-11.582, 0.627, 17.025], [-10.128, 3.718, 16.853], [-2.405, 0.61, 16.992], [-1.002, 3.714, 16.88], [-5.607, 0.624, 16.936], [-4.016, 3.529, 16.756], [-8.465, 0.704, 16.966], [-7.013, 3.746, 16.864], [-10.015, 1.778, 18.152], [-8.562, 4.411, 18.214], [-0.98, 1.796, 18.229], [-11.551, 4.264, 18.329], [-3.995, 1.652, 18.125], [-2.558, 4.28, 18.265], [-7.1, 1.867, 18.166], [-5.456, 4.311, 18.221], [-1.02, 5.428, 19.341], [-11.505, 2.401, 19.667], [-4.038, 5.488, 19.37], [-2.504, 2.355, 19.645], [-6.98, 5.479, 19.274], [-5.545, 2.314, 19.495], [-10.09, 5.494, 19.341], [-8.572, 2.399, 19.66], [-11.574, 0.379, 20.77], [-10.034, 3.662, 20.622], [-2.507, 0.343, 20.76], [-1.003, 3.554, 20.694], [-5.534, 0.501, 20.809], [-4.102, 3.527, 20.568], [-8.532, 0.411, 20.702], [-6.986, 3.599, 20.535], [-2.653, 4.184, 22.061], [-1.016, 1.472, 21.932], [-5.54, 4.303, 22.051], [-3.914, 1.56, 21.906], [-8.439, 4.252, 22.018], [-7.123, 1.596, 21.887], [-11.525, 4.29, 22.17], [-10.093, 1.527, 21.921]]}}, {"contact_face": "(111)", "contact_strains_percent": [2.6, -3.7], "area_angstrom2": 91.0, "formula": "Al28As46Ga24N66Ta54", "electron_barrier_eV": 0.5, "hole_barrier_eV": 1.24, "interface_energy_J_per_m2": 0.49, "rough_electron_barriers_at_the_semiconductors_upper_and_lower_faces_from_the_field_in_its_middle_eV": [0.65, 0.34], "k_mesh": [4, 2, 1], "largest_force_eV_per_angstrom": 0.131, "relaxation_settled": true, "thickest_mixed_layer_angstrom": 0.0, "contact_atoms": 120, "contact_atoms_over_3.6_angstrom_from_the_semiconductors": 72, "structure_from_the_learned_potential": {"lattice_angstrom": [[8.029, 0.0, 0.0], [0.0, 11.333, 0.0], [2.691, -3.54, 39.248]], "species": ["N", "N", "N", "N", "N", "N", "N", "N", "N", "N", "N", "Ta", "Ta", "Ta", "Ta", "Ta", "Ta", "Ta", "Ta", "Ta", "Ta", "N", "N", "N", "N", "N", "N", "N", "N", "N", "N", "N", "Ta", "Al", "Al", "Al", "Al", "As", "As", "Ga", "As", "As", "As", "Ga", "Ga", "Ga", "Al", "Al", "Al", "Al", "As", "As", "As", "As", "Ga", "As", "Ga", "As", "Ga", "As", "Ga", "As", "Al", "Al", "Al", "Al", "As", "As", "As", "As", "Ga", "As", "Ga", "As", "Ga", "As", "Ga", "As", "Al", "Al", "Al", "Al", "As", "As", "As", "As", "Ga", "As", "Ga", "As", "Ga", "As", "Ga", "As", "Al", "Al", "Al", "Al", "As", "As", "As", "As", "Ga", "As", "Ga", "As", "Ga", "As", "Ga", "As", "As", "As", "As", "As", "Al", "Al", "Al", "Al", "Ga", "Ga", "Ga", "Ga", "As", "As", "As", "As", "As", "Al", "Al", "Al", "Al", "N", "N", "N", "N", "N", "N", "N", "N", "N", "N", "N", "Ta", "Ta", "Ta", "Ta", "Ta", "Ta", "Ta", "Ta", "Ta", "Ta", "N", "N", "N", "N", "N", "N", "N", "N", "N", "N", "N", "Ta", "Ta", "Ta", "Ta", "Ta", "Ta", "Ta", "Ta", "Ta", "Ta", "Ta", "N", "N", "N", "N", "N", "N", "N", "N", "N", "N", "N", "Ta", "Ta", "Ta", "Ta", "Ta", "Ta", "Ta", "Ta", "Ta", "Ta", "Ta", "N", "N", "N", "N", "N", "N", "N", "N", "N", "N", "N", "Ta", "Ta", "Ta", "Ta", "Ta", "Ta", "Ta", "Ta", "Ta", "Ta", "Ta"], "cartesian_positions_angstrom": [[1.399, 5.909, -15.787], [6.359, 4.74, -15.899], [7.861, 10.818, -15.963], [3.446, 3.703, -16.01], [0.666, 2.812, -15.932], [7.2, 7.961, -15.897], [4.15, 6.823, -15.962], [4.913, 10.027, -15.647], [2.868, 0.514, -15.651], [2.018, 8.802, -15.895], [5.626, 1.509, -15.85], [6.901, 3.042, -14.747], [0.994, 0.971, -14.7], [7.61, 6.112, -14.71], [5.383, 8.155, -14.72], [1.847, 4.141, -14.593], [3.913, 2.12, -14.619], [6.376, 11.235, -14.459], [2.547, 7.167, -14.434], [0.485, 9.376, -14.466], [3.481, 10.5, -14.075], [1.613, 10.614, -13.471], [2.161, 2.384, -13.5], [0.711, 7.524, -13.459], [8.082, 4.447, -13.556], [3.09, 5.43, -13.482], [6.018, 6.571, -13.392], [6.701, 9.43, -13.441], [4.651, 0.507, -13.266], [5.19, 3.25, -13.385], [3.732, 8.569, -13.334], [7.443, 1.403, -13.245], [4.837, 5.088, -12.773], [7.131, 7.862, -12.464], [5.796, 1.767, -12.343], [0.907, 2.151, -12.13], [3.799, 8.686, -11.46], [7.638, 4.219, -11.706], [2.255, 7.213, -10.116], [4.132, 5.526, -10.225], [6.035, 7.432, -10.219], [1.953, 1.242, -10.107], [5.783, 1.218, -9.989], [3.881, 10.89, -10.173], [0.165, 5.908, -10.068], [7.912, 11.509, -9.546], [1.992, 2.819, -8.092], [5.984, 2.843, -8.05], [2.104, 8.433, -8.014], [5.991, 8.521, -7.999], [4.012, 4.264, -8.094], [8.022, 4.3, -8.128], [4.002, 9.901, -7.943], [0.032, 9.787, -7.944], [8.029, 0.0, -6.022], [6.022, 7.089, -6.022], [8.029, 5.667, -6.022], [6.022, 1.422, -6.022], [4.015, 0.0, -6.022], [2.007, 7.089, -6.022], [4.015, 5.667, -6.022], [2.007, 1.422, -6.022], [6.022, 8.5, -4.015], [6.022, 2.833, -4.015], [2.007, 8.5, -4.015], [2.007, 2.833, -4.015], [8.029, 9.911, -4.015], [8.029, 4.245, -4.015], [4.015, 9.911, -4.015], [4.015, 4.245, -4.015], [8.029, 0.0, -2.007], [6.022, 7.089, -2.007], [8.029, 5.667, -2.007], [6.022, 1.422, -2.007], [4.015, 0.0, -2.007], [2.007, 7.089, -2.007], [4.015, 5.667, -2.007], [2.007, 1.422, -2.007], [6.022, 8.5, 0.0], [6.022, 2.833, 0.0], [2.007, 8.5, 0.0], [2.007, 2.833, 0.0], [8.029, 9.911, 0.0], [8.029, 4.245, 0.0], [4.015, 9.911, 0.0], [4.015, 4.245, 0.0], [8.029, 0.0, 2.007], [6.022, 7.089, 2.007], [8.029, 5.667, 2.007], [6.022, 1.422, 2.007], [4.015, 0.0, 2.007], [2.007, 7.089, 2.007], [4.015, 5.667, 2.007], [2.007, 1.422, 2.007], [6.022, 8.5, 4.015], [6.022, 2.833, 4.015], [2.007, 8.5, 4.015], [2.007, 2.833, 4.015], [8.029, 9.911, 4.015], [8.029, 4.245, 4.015], [4.015, 9.911, 4.015], [4.015, 4.245, 4.015], [8.029, 0.0, 6.022], [6.022, 7.089, 6.022], [8.029, 5.667, 6.022], [6.022, 1.422, 6.022], [4.015, 0.0, 6.022], [2.007, 7.089, 6.022], [4.015, 5.667, 6.022], [2.007, 1.422, 6.022], [4.005, 9.829, 7.931], [0.01, 9.893, 7.938], [4.008, 4.21, 8.107], [0.006, 4.297, 8.102], [6.049, 8.54, 7.974], [1.956, 8.463, 8.024], [6.091, 2.803, 8.09], [1.976, 2.774, 8.172], [4.051, 11.527, 9.591], [3.811, 6.106, 9.633], [7.979, 5.912, 10.038], [0.099, 10.899, 10.129], [6.157, 1.246, 10.043], [5.906, 7.294, 10.084], [2.017, 1.205, 10.256], [1.899, 7.422, 10.212], [0.381, 4.106, 11.565], [6.529, 2.642, 12.022], [0.432, 9.396, 12.143], [5.546, 8.247, 12.33], [2.63, 0.789, 12.752], [6.731, 9.59, 13.159], [1.487, 10.647, 13.206], [3.961, 8.681, 13.292], [0.891, 7.834, 13.31], [5.3, 3.466, 13.288], [4.396, 0.473, 13.314], [5.99, 6.728, 13.388], [7.368, 1.551, 13.387], [0.23, 4.642, 13.403], [2.309, 2.511, 13.432], [3.088, 5.608, 13.448], [3.516, 3.799, 14.2], [1.355, 6.154, 14.267], [2.277, 9.092, 14.423], [6.468, 5.028, 14.417], [5.492, 1.607, 14.392], [7.829, 11.145, 14.354], [4.248, 6.932, 14.526], [0.652, 2.81, 14.572], [5.032, 10.12, 14.489], [7.193, 8.041, 14.644], [1.904, 4.277, 15.772], [4.713, 5.148, 15.696], [2.543, 7.34, 15.83], [0.481, 9.519, 15.735], [1.019, 1.05, 15.695], [7.751, 6.224, 15.697], [3.268, 10.526, 15.598], [6.86, 3.18, 15.692], [5.393, 8.298, 15.81], [4.066, 2.314, 15.829], [6.232, 11.554, 15.834], [7.465, 1.63, 17.078], [4.389, 0.411, 16.898], [1.689, 10.831, 16.993], [0.039, 4.521, 16.954], [5.309, 3.638, 17.081], [2.217, 2.428, 16.933], [0.727, 7.704, 16.912], [5.97, 6.526, 16.919], [3.133, 5.624, 17.072], [6.652, 9.709, 16.869], [3.751, 8.857, 17.006], [7.833, 11.078, 18.103], [5.062, 10.164, 18.344], [1.968, 8.926, 18.253], [0.688, 3.02, 18.375], [5.597, 1.776, 18.194], [2.88, 0.931, 18.395], [1.264, 5.957, 18.147], [6.523, 5.038, 18.454], [3.449, 3.757, 18.248], [7.177, 8.081, 18.367], [4.346, 7.157, 18.289], [6.865, 3.146, 19.502], [4.119, 2.255, 19.697], [0.996, 1.134, 19.455], [7.777, 6.352, 19.692], [4.608, 5.285, 19.462], [1.884, 4.407, 19.614], [0.429, 9.626, 19.581], [5.519, 8.45, 19.683], [2.524, 7.201, 19.524], [6.298, 11.61, 19.571], [3.186, 10.41, 19.433], [7.483, 1.568, 20.963], [4.48, 0.328, 20.8], [1.682, 10.927, 20.915], [0.057, 4.477, 20.792], [5.309, 3.782, 20.885], [2.21, 2.529, 20.71], [0.919, 7.891, 20.846], [5.874, 6.62, 20.708], [3.088, 5.723, 21.018], [6.738, 9.847, 20.853], [3.655, 8.701, 20.748], [6.516, 5.117, 22.175], [3.484, 3.875, 22.076], [0.654, 2.937, 22.23], [7.104, 7.992, 22.097], [4.342, 7.121, 22.179], [1.175, 6.012, 22.091], [7.95, 11.12, 22.211], [4.994, 9.953, 22.13], [2.098, 9.161, 22.232], [5.649, 1.906, 22.091], [2.888, 1.03, 22.166]]}, "structure_relaxed_in_r2scan": {"lattice_angstrom": [[8.029, 0.0, 0.0], [0.0, 11.333, 0.0], [2.899, -3.414, 39.21]], "species": ["N", "N", "N", "N", "N", "N", "N", "N", "N", "N", "N", "Ta", "Ta", "Ta", "Ta", "Ta", "Ta", "Ta", "Ta", "Ta", "Ta", "N", "N", "N", "N", "N", "N", "N", "N", "N", "N", "N", "Ta", "Al", "Al", "Al", "Al", "As", "As", "Ga", "As", "As", "As", "Ga", "Ga", "Ga", "Al", "Al", "Al", "Al", "As", "As", "As", "As", "Ga", "As", "Ga", "As", "Ga", "As", "Ga", "As", "Al", "Al", "Al", "Al", "As", "As", "As", "As", "Ga", "As", "Ga", "As", "Ga", "As", "Ga", "As", "Al", "Al", "Al", "Al", "As", "As", "As", "As", "Ga", "As", "Ga", "As", "Ga", "As", "Ga", "As", "Al", "Al", "Al", "Al", "As", "As", "As", "As", "Ga", "As", "Ga", "As", "Ga", "As", "Ga", "As", "As", "As", "As", "As", "Al", "Al", "Al", "Al", "Ga", "Ga", "Ga", "Ga", "As", "As", "As", "As", "As", "Al", "Al", "Al", "Al", "N", "N", "N", "N", "N", "N", "N", "N", "N", "N", "N", "Ta", "Ta", "Ta", "Ta", "Ta", "Ta", "Ta", "Ta", "Ta", "Ta", "N", "N", "N", "N", "N", "N", "N", "N", "N", "N", "N", "Ta", "Ta", "Ta", "Ta", "Ta", "Ta", "Ta", "Ta", "Ta", "Ta", "Ta", "N", "N", "N", "N", "N", "N", "N", "N", "N", "N", "N", "Ta", "Ta", "Ta", "Ta", "Ta", "Ta", "Ta", "Ta", "Ta", "Ta", "Ta", "N", "N", "N", "N", "N", "N", "N", "N", "N", "N", "N", "Ta", "Ta", "Ta", "Ta", "Ta", "Ta", "Ta", "Ta", "Ta", "Ta", "Ta"], "cartesian_positions_angstrom": [[1.34, 6.027, -15.794], [6.333, 4.811, -15.863], [7.764, 10.789, -15.931], [3.436, 3.738, -15.911], [0.626, 2.838, -15.9], [7.132, 7.956, -15.839], [4.1, 6.764, -15.88], [4.901, 10.136, -15.65], [2.792, 0.478, -15.632], [1.935, 8.817, -15.886], [5.564, 1.53, -15.825], [6.839, 3.101, -14.763], [0.929, 0.972, -14.679], [7.578, 6.084, -14.671], [5.316, 8.202, -14.739], [1.752, 4.214, -14.635], [3.836, 2.118, -14.635], [6.366, 11.218, -14.395], [2.525, 7.186, -14.424], [0.485, 9.415, -14.442], [3.507, 10.521, -14.084], [1.612, 10.635, -13.462], [2.134, 2.412, -13.516], [0.651, 7.531, -13.427], [8.028, 4.469, -13.49], [2.998, 5.462, -13.438], [5.972, 6.584, -13.36], [6.668, 9.477, -13.375], [4.623, 0.565, -13.246], [5.134, 3.292, -13.378], [3.674, 8.563, -13.331], [7.394, 1.467, -13.239], [4.763, 5.116, -12.804], [7.064, 7.883, -12.459], [5.747, 1.823, -12.346], [0.892, 2.22, -12.16], [3.501, 8.794, -11.513], [7.585, 4.187, -11.632], [2.247, 7.2, -10.088], [4.182, 5.57, -10.231], [6.107, 7.375, -10.157], [1.937, 1.277, -10.118], [5.755, 1.211, -10.004], [3.839, 10.913, -10.163], [0.144, 5.899, -10.051], [7.906, 11.522, -9.573], [1.989, 2.822, -8.1], [5.978, 2.835, -8.065], [2.107, 8.452, -8.012], [6.01, 8.523, -8.013], [4.01, 4.277, -8.107], [8.019, 4.289, -8.102], [4.015, 9.909, -7.933], [0.039, 9.81, -7.938], [8.029, 0.0, -6.022], [6.022, 7.089, -6.022], [8.029, 5.667, -6.022], [6.022, 1.422, -6.022], [4.015, 0.0, -6.022], [2.007, 7.089, -6.022], [4.015, 5.667, -6.022], [2.007, 1.422, -6.022], [6.022, 8.5, -4.015], [6.022, 2.833, -4.015], [2.007, 8.5, -4.015], [2.007, 2.833, -4.015], [8.029, 9.911, -4.015], [8.029, 4.245, -4.015], [4.015, 9.911, -4.015], [4.015, 4.245, -4.015], [8.029, 0.0, -2.007], [6.022, 7.089, -2.007], [8.029, 5.667, -2.007], [6.022, 1.422, -2.007], [4.015, 0.0, -2.007], [2.007, 7.089, -2.007], [4.015, 5.667, -2.007], [2.007, 1.422, -2.007], [6.022, 8.5, 0.0], [6.022, 2.833, 0.0], [2.007, 8.5, 0.0], [2.007, 2.833, 0.0], [8.029, 9.911, 0.0], [8.029, 4.245, 0.0], [4.015, 9.911, 0.0], [4.015, 4.245, 0.0], [8.029, 0.0, 2.007], [6.022, 7.089, 2.007], [8.029, 5.667, 2.007], [6.022, 1.422, 2.007], [4.015, 0.0, 2.007], [2.007, 7.089, 2.007], [4.015, 5.667, 2.007], [2.007, 1.422, 2.007], [6.022, 8.5, 4.015], [6.022, 2.833, 4.015], [2.007, 8.5, 4.015], [2.007, 2.833, 4.015], [8.029, 9.911, 4.015], [8.029, 4.245, 4.015], [4.015, 9.911, 4.015], [4.015, 4.245, 4.015], [8.029, 0.0, 6.022], [6.022, 7.089, 6.022], [8.029, 5.667, 6.022], [6.022, 1.422, 6.022], [4.015, 0.0, 6.022], [2.007, 7.089, 6.022], [4.015, 5.667, 6.022], [2.007, 1.422, 6.022], [4.004, 9.845, 7.928], [0.005, 9.895, 7.936], [4.015, 4.224, 8.108], [0.01, 4.295, 8.078], [6.039, 8.536, 7.988], [1.962, 8.473, 8.022], [6.09, 2.8, 8.102], [1.988, 2.782, 8.178], [4.071, 11.542, 9.613], [3.786, 6.096, 9.681], [7.962, 5.911, 10.026], [0.129, 10.92, 10.137], [6.182, 1.258, 10.065], [5.885, 7.296, 10.092], [2.03, 1.24, 10.245], [1.876, 7.432, 10.208], [0.431, 4.12, 11.505], [6.583, 2.693, 12.046], [0.473, 9.434, 12.18], [5.581, 8.302, 12.348], [2.679, 0.835, 12.763], [6.79, 9.625, 13.16], [1.554, 10.673, 13.193], [4.004, 8.727, 13.287], [0.954, 7.894, 13.323], [5.361, 3.517, 13.296], [4.434, 0.496, 13.295], [6.064, 6.776, 13.339], [7.414, 1.582, 13.363], [0.244, 4.672, 13.36], [2.367, 2.569, 13.404], [3.105, 5.649, 13.466], [3.564, 3.824, 14.204], [1.344, 6.121, 14.217], [2.387, 9.146, 14.357], [6.452, 5.108, 14.372], [5.547, 1.62, 14.415], [7.852, 11.208, 14.37], [4.327, 6.91, 14.559], [0.721, 2.842, 14.607], [5.137, 10.247, 14.468], [7.285, 8.057, 14.676], [1.943, 4.361, 15.724], [4.752, 5.111, 15.689], [2.583, 7.471, 15.737], [0.556, 9.57, 15.757], [1.128, 1.045, 15.624], [7.777, 6.154, 15.683], [3.345, 10.437, 15.656], [6.981, 3.222, 15.684], [5.416, 8.368, 15.753], [4.132, 2.346, 15.812], [6.339, 11.646, 15.855], [7.645, 1.606, 17.082], [4.451, 0.43, 16.872], [1.722, 10.921, 17.024], [0.136, 4.527, 17.024], [5.449, 3.681, 17.062], [2.261, 2.506, 16.895], [0.746, 7.704, 16.866], [5.974, 6.568, 16.883], [3.205, 5.793, 17.016], [6.663, 9.791, 16.827], [3.844, 8.81, 17.118], [7.871, 11.065, 18.142], [5.146, 10.236, 18.362], [2.028, 9.006, 18.164], [0.786, 3.077, 18.441], [5.72, 1.844, 18.133], [3.011, 1.054, 18.38], [1.372, 6.022, 18.192], [6.61, 5.165, 18.438], [3.528, 3.902, 18.128], [7.261, 8.154, 18.268], [4.53, 7.186, 18.385], [6.903, 3.291, 19.502], [4.244, 2.433, 19.612], [1.108, 1.208, 19.461], [7.856, 6.506, 19.692], [4.702, 5.332, 19.494], [2.051, 4.455, 19.631], [0.572, 9.616, 19.547], [5.754, 8.545, 19.729], [2.65, 7.354, 19.479], [6.397, 11.761, 19.569], [3.257, 10.493, 19.403], [7.587, 1.725, 20.919], [4.601, 0.491, 20.75], [1.801, 10.997, 20.909], [0.149, 4.618, 20.75], [5.428, 3.863, 20.971], [2.338, 2.586, 20.694], [1.092, 8.003, 20.91], [5.958, 6.665, 20.772], [3.186, 5.906, 20.988], [6.937, 10.075, 20.829], [3.828, 8.816, 20.751], [6.678, 5.208, 22.241], [3.548, 4.063, 22.026], [0.753, 3.106, 22.196], [7.213, 8.199, 22.029], [4.46, 7.26, 22.205], [1.273, 6.139, 22.06], [8.13, 11.334, 22.195], [5.187, 10.127, 22.107], [2.272, 9.282, 22.291], [5.797, 1.973, 22.14], [3.096, 1.19, 22.151]]}}], "notes_on_the_results": {"notes": ["at this strain the contact's ideal crystal is unstable, and distorts in the cell as it does in the bulk; the interface energy is rough, since a thin film needn't distort just as that bulk does, and each 0.03 eV an atom between them is worth about 0.3 J/m², or 49% of the interface energy", "the search could add or remove atoms at the chemical potentials given, as if from a reservoir, and the interface energy includes what that gained; had the two crystals been their only source, with pure elements left over or the alloy's proportions shifted, the same cells would give 1.90 J/m², or less if those elements reacted in turn"]}, "run_times": ["structure search with the learned potential PET-MAD, 8 runs (98 to 292 atoms): 580 to 1,334 s each on 16 vCPUs (AMD EPYC).", "r²SCAN relaxation in our DFT code, 2 runs (159 to 218 atoms): 525 to 1,249 s each on 16 vCPUs (AMD EPYC).", "r²SCAN single point in our DFT code (159 atoms): 1,115 s on 16 vCPUs (Intel Xeon).", "r²SCAN single point in our DFT code (218 atoms): 121 s on 60 vCPUs (AMD EPYC).", "relaxation of the strained bulk contact with the learned potential PET-MAD, 2 runs (2 atoms): 16 s each on 4 vCPUs (AMD EPYC).", "relaxations of a shaken bulk supercell with the learned potential PET-MAD, 2 runs (64 to 88 atoms): 56 to 58 s each on 16 vCPUs (AMD EPYC).", "r²SCAN relaxation of a bulk supercell of the contact in our DFT code, 2 runs (64 to 88 atoms): 667 to 1,171 s each on 16 vCPUs (Intel Xeon).", "r²SCAN single point of a bulk supercell of the contact in our DFT code, 4 runs (64 to 88 atoms): 186 to 415 s each on 16 vCPUs (Intel Xeon).", "r²SCAN single points of the bulk references in our DFT code (2 atoms): 4 s on 16 vCPUs (AMD EPYC)."]}